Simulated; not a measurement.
{"formula": "Ag2Zn4Al3", "space_group": "C2/m", "property": "orbital make-up of the electronic states", "method": {"name": "r²SCAN, with Löwdin's projections of the states", "program": "our DFT code", "known_error": "In our tests on 61 crystals, our DFT code and VASP agreed within 0.05 eV on a centre and 1 point on a share nine times in ten, but another choice of orbitals often changes a share by 10 to 60% of itself, and typically moves a centre by 0.1 eV, or by 0.3 for an early metal's d and 0.7 for a metal's p."}, "notes": ["Our DFT code projects the states on free atoms' orbitals, made orthogonal by Löwdin's method, and our own script averages over energy, so counts and shares are approximate.", "A shell's centre is the mean energy of the middle 80% of its filled states, over all its element's atoms, and its marks are the means around their 10% and 90% points. Its count includes its share of the bonds, so a formally empty shell has one too.", "In our tests against measurement (in arXiv:1505.05245 and arXiv:2007.11150), r²SCAN put the d states of Zn and Cd 1.6 to 3.2 eV too high.", "Energies are from the Fermi level, and states are counted down to −12 eV, or −17 for Zn 3d and Al 3p. A shell may have gaps between its marks, so its centre is a mean and needn't be a level. Weight in a distant band can pull a mark far out, and the centre too.", "Densities of states are of both spins, and are converged to about 5%, except beside narrow peaks and in dips. Those at the Fermi level are averaged over about 0.1 eV, so beside a steep edge they take in its tail."], "caution": "Some of these results are doubtful; see the notes after them.", "values": {"filled_shells": {"Ag 4d": {"electrons_per_atom": 9.8, "centre_eV": -5.46, "lower_mark_eV": -6.6, "upper_mark_eV": -4.2}, "Zn 3d": {"electrons_per_atom": 10.0, "centre_eV": -7.99, "lower_mark_eV": -8.4, "upper_mark_eV": -7.4}, "Al 3p": {"electrons_per_atom": 2.9, "centre_eV": -4.35, "lower_mark_eV": -8.7, "upper_mark_eV": -0.9}}, "states_at_the_fermi_level_per_eV_per_atom": 0.28, "mean_states_per_eV_per_atom_in_ranges_from_the_fermi_level": {"−1.5 to 0 eV": 0.28, "−0.3 to 0 eV": 0.29, "0 to 0.3 eV": 0.25, "0 to 1.5 eV": 0.29}, "shares_at_the_fermi_level_percent": {"Al 3p": 32, "Ag 4d": 4, "Zn 3d": 2, "the rest": 62}, "states_at_the_fermi_level_per_eV_per_atom_of_its_element": {"Ag 4d": 0.049, "Zn 3d": 0.01, "Al 3p": 0.27}}, "structure": {"cell": {"a": 14.586, "b": 2.924, "c": 6.696, "beta": 97.51}, "sites": [["Ag", "4i", 0.3331, 0, 0.9474], ["Zn", "4i", 0.28, 0, 0.3425], ["Zn", "4i", 0.45, 0, 0.3047], ["Al", "2a", 0, 0, 0], ["Al", "4i", 0.1044, 0, 0.3845]], "relaxed_in": "r²SCAN", "starting_structure": "a calculated one from the Alexandria database"}, "ground_state": {"method": "r²SCAN", "program": "our DFT code", "energy_above_hull_meV_per_atom": 59, "magnetic_order": "none"}, "notes_on_the_results": {"notes": ["Within 1.5 eV of the Fermi level the density of states, per eV and atom and averaged over about 0.1 eV, is highest (0.36) at the upper end of that range. Within 1.5 eV of the Fermi level it is lowest (0.23) at +0.30 eV.", "The rest of the states lies in shells that aren't named, such as most elements' outer s, or in no orbital, as between the atoms. At the Fermi level it is so large that the named shells are a poor description. Most metals' empty p shells aren't projected on, so their neighbours' counts and shares take in part of that weight."]}, "run_times": {"this_property": ["Our DFT code, r²SCAN single point with density of states (9 atoms, 864 k-points, 5,290-point k-mesh for the density of states): 53 s on 16 vCPUs (AMD EPYC)."]}}